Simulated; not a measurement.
{"property": "hyperfine couplings of a paramagnetic defect, as ESR and ENDOR would see them", "host": "β-Ga₂O₃", "formula": "Ga2O3", "defect": "Na on a site of Ga", "symbol": "Na_Ga", "charge": -1, "spin_S": "1/2", "lies_on": "site 2 of Ga's 2 kinds (6 O at a mean 2.00 Å in the crystal)", "method": "Every coupling is calculated by DFT, and not measured, in the plane-wave PAW program VASP 6.6.1 (a patched build), with the tensors as in Szász, Hornos, Marsman and Gali (Phys. Rev. B 88, 075202). Each is under its method's name: the screened hybrid HSE06; DD-PBE0, an unscreened hybrid with a share of 1/ε∞ = 0.265 of exact exchange (with ε∞ from r²SCAN in our DFT code); the meta-GGA r²SCAN; or the GGA PBEsol. With less exact exchange a trapped carrier tends to spread further. The cell has 170 sites, on r²SCAN's lattice from our DFT code, with the Γ point alone, a cutoff of 405 eV and the PAW files Ga_d_GW, Na_pv and O. The starting structure and the spin came from an earlier search over sites, shapes and spins, in r²SCAN and HSE06 in our DFT code. HSE06 relaxed it at that spin, aiming at forces under 0.05 eV/Å. Each method was then made self-consistent at that one structure and spin, from HSE06's orbitals. The contact term includes VASP's perturbative term for the core's polarisation at O, which VASP finds with a GGA's potential in every method. It leaves out the frozen core's polarisation at Ga and Na. The calculation is scalar-relativistic, with no spin–orbit coupling, and so has no g shift and no orbital term. It has no vibrations either. Nuclear spins, moments and abundances are from EasySpin's table, after Stone (IAEA INDC(NDS)-0658 and 0650).", "lab_check": "For nuclei other than transition-metal guests' own, the method passed its check against 73 measured couplings of 45 centres: HSE06's median error in a coupling's size was 7%, with 65 within 30%. DD-PBE0's was 7%, r²SCAN's 10% and PBEsol's 19%. HSE06's median error in 16 measured quadrupole couplings' sizes was 8%, and 58 of 71 centres had the point group of their source's model. Signs weren't checked, and many of the measured values were read from abstracts or from others' tables. Another 8 measured centres have no finished calculation.", "known_error": "In tests in HSE06 on a few centres, the largest coupling of the atom with the most spin changed by up to 7% in a cell twice as large (5 centres, in SiC, AlN, Si₃N₄ and HfO₂), by up to 3% with a higher cutoff and finer grids (9 centres), and by under 1% when relaxed further (10). In the first two of those tests, weaker couplings changed by up to 11% and 6%. All of those were at the Γ point. For five more centres in smaller cells of InGaZnO₄, In₂O₃ and ZnO, three of them at a mean-value point, the higher cutoff and finer grids changed none by over 4%. In narrower gaps the spin reaches further, and the errors are larger: for Se⁺ in Si, in PBEsol, 512 sites on a mesh changed the nearest Si's coupling by about 20%, and a weaker one by over a factor of two. Each PAW file was tested on a few small radicals or free ions, against all-electron X2C in PySCF in the same functional, with the coupling's operator by our own code. Each isotope below has VASP's error in a for the worst test with s-like spin, and for the worst with pure p or d spin, whose a comes from polarisation alone, where there was such a test. Those errors are percentages of the all-electron HSE06 value, and a positive one lies on the side away from zero. With p or d spin, much of r²SCAN's and PBEsol's difference from HSE06 in a is this error in the core's treatment, so b and the atoms' spins compare the functionals more fairly. The field gradients weren't tested in that way. Quadrupole couplings of B, Zn, Ga, Ge and In may be somewhat off. Searching 47 defects again, with three times the random moves, found a state that was over 0.1 eV lower at 5 of their 154 stable charges (3%), all in oxides.", "definitions": "Couplings are for H = S·A·I, with the state's whole spin S, and include the sign of the isotope's magnetic moment. The isotropic part a is the contact term. The axial part b is half of the dipolar principal value of largest size, so an axial tensor has a + 2b along its axis and a − b across it. At g = 2, 28.0 MHz splits a line by 1 mT. Vzz is the electric field gradient's principal value of largest size, and η is |Vxx − Vyy|/|Vzz|. In the methods other than HSE06, b and Vzz are from the principal values whose axes lie nearest to HSE06's. An atom's spin is the net spin, in electrons, of all the space that is nearer to it than to any other atom, so a vacancy's is shared among its neighbours. The parts by angular momentum are those within its PAW sphere, which misses much of a diffuse orbital and can take in some of a neighbour's. Places are in Å from the defect's middle. They and the axes are in the Cartesian frame of the primitive cell below. A small v is a vacancy.", "structure_in_HSE06": {"in_words": "One Na lies on a 6-fold site of Ga, with 6 O at 2.11 to 2.28 Å.", "atoms_as_element_x_y_z_spin": ["Na 0.00 0.00 0.00 0.00", "O -2.07 -0.06 -0.43 0.02", "O 0.52 1.71 -1.27 0.00", "O 2.04 -0.05 0.81 0.00", "O -0.15 1.68 1.48 0.00", "O 0.44 -1.79 -1.33 0.89", "O -0.15 -1.76 1.45 0.01"]}, "spin_on_all_atoms_by_element": {"HSE06": {"Ga": -0.01, "Na": 0.0, "O": 1.01}, "DD-PBE0": {"Ga": -0.01, "Na": 0.0, "O": 1.01}, "r²SCAN": {"Ga": -0.02, "Na": 0.0, "O": 1.02}, "PBEsol": {"Ga": -0.01, "Na": 0.0, "O": 1.01}}, "isotopes": {"²³Na": {"I": "3/2", "γ/2π_MHz/T": 11.269, "Q_barn": 0.104, "natural_abundance_percent": 100.0, "tests_on_radicals": {"with s-like spin": {"all_electron_a_in_HSE06_MHz": 877, "VASP's_error_percent": {"HSE06": -3, "r²SCAN": -13, "PBEsol": -3}}}}, "¹⁷O": {"I": "5/2", "γ/2π_MHz/T": -5.774, "Q_barn": -0.0256, "natural_abundance_percent": 0.038, "tests_on_radicals": {"with s-like spin": {"all_electron_a_in_HSE06_MHz": -275, "VASP's_error_percent": {"HSE06": 3, "r²SCAN": 15, "PBEsol": 6}}, "with pure p spin": {"all_electron_a_in_HSE06_MHz": -58.8, "VASP's_error_percent": {"HSE06": 5, "r²SCAN": 69, "PBEsol": 19}}, "VASP's_error_in_b_in_HSE06_percent": 2}}, "⁶⁹Ga": {"I": "3/2", "γ/2π_MHz/T": 10.248, "Q_barn": 0.171, "natural_abundance_percent": 60.108, "tests_on_radicals": {"with s-like spin": {"all_electron_a_in_HSE06_MHz": 1783, "VASP's_error_percent": {"HSE06": -1, "r²SCAN": -3, "PBEsol": 0}}, "with pure p spin": {"all_electron_a_in_HSE06_MHz": -310, "VASP's_error_percent": {"HSE06": 22, "r²SCAN": 31, "PBEsol": 5}}, "VASP's_error_in_b_in_HSE06_percent": -2}}}, "about_the_shells": "No symmetry was imposed on the runs. The approximate point group has those of the crystal's operations that keep the nearby atoms within 0.07 Å (0.2 Å in a flexible network, if its bonds match), and the main spins and their couplings within 15%, in HSE06 or on a mesh if one was run. Spins and tensors are averaged over it, since the supercell and its k-point often have less symmetry than the defect. Where they split like nuclei by more than that, the group found is too low. A shell is the nuclei of one element that lie about as far from the defect's middle and whose principal values match within about 5% of the largest, by symmetry or by chance. Its values are their mean, and its place, neighbours and axis are those of one of them. Only the defect's own atoms, those with the most spin and the most strongly coupled are given, and none that lies nearly as close to the defect's image in the next cell. The values are for one frozen structure, whose spin can be gathered on fewer atoms than ESR finds. A real centre that hops or tunnels between like distortions shows their average, and one on another of the host's sites may differ.", "approximate_point_group": "C1", "shells": [{"nucleus": "²³Na", "count": 1, "role": "the defect's own", "place_Å": "0.00 0.00 0.00", "from_the_nearest_atom_with_the_most_spin_Å": 2.28, "neighbours": "6 O at 2.11 to 2.28 Å", "spin_on_each_atom": {"HSE06": 0.003, "DD-PBE0": 0.004, "r²SCAN": 0.002, "PBEsol": 0.001}, "spin_in_its_sphere_in_HSE06": {"p": 0.001}, "isotropic_a_MHz": {"HSE06": -3.29, "DD-PBE0": -2.93, "r²SCAN": -5.17, "PBEsol": -2.94}, "axial_b_MHz": {"HSE06": 2.81, "DD-PBE0": 2.86, "r²SCAN": 2.25, "PBEsol": 1.44}, "principal_values_in_HSE06_MHz": [-6.11, -6.08, 2.32], "axis_of_b_in_HSE06": "-0.14 0.79 0.60", "quadrupole_coupling_eQVzz/h_MHz": {"HSE06": 4.25, "DD-PBE0": 4.29, "r²SCAN": 3.65, "PBEsol": 2.94}, "η_in_HSE06": 0.73}, {"nucleus": "¹⁷O", "count": 1, "role": "the one with the most spin in HSE06", "place_Å": "0.44 -1.79 -1.33", "neighbours": "2 Ga at 1.90 to 2.05 Å and 1 Na at 2.28 Å", "spin_on_each_atom": {"HSE06": 0.885, "DD-PBE0": 0.894, "r²SCAN": 0.775, "PBEsol": 0.564}, "spin_in_its_sphere_in_HSE06": {"s": 0.013, "p": 0.702}, "isotropic_a_MHz": {"HSE06": -53.3, "DD-PBE0": -54.5, "r²SCAN": -96.7, "PBEsol": -24.7}, "core's_part_of_a_in_HSE06_MHz": 111, "axial_b_MHz": {"HSE06": -130, "DD-PBE0": -132, "r²SCAN": -116, "PBEsol": -81.7}, "principal_values_in_HSE06_MHz": [-314, 78.5, 75.6], "axis_of_b_in_HSE06": "0.88 -0.40 -0.25", "quadrupole_coupling_eQVzz/h_MHz": {"HSE06": -14.4, "DD-PBE0": -14.6, "r²SCAN": -12.1, "PBEsol": -7.33}, "η_in_HSE06": 0.55}, {"nucleus": "⁶⁹Ga", "count": 1, "place_Å": "-0.19 -1.58 -3.11", "from_the_nearest_atom_with_the_most_spin_Å": 1.9, "neighbours": "4 O at 1.81 to 1.90 Å", "spin_on_each_atom": {"HSE06": -0.005, "DD-PBE0": -0.005, "r²SCAN": -0.006, "PBEsol": -0.003}, "spin_in_its_sphere_in_HSE06": {"s": -0.005, "p": -0.01, "d": 0.006}, "isotropic_a_MHz": {"HSE06": -80.3, "DD-PBE0": -79.8, "r²SCAN": -81.6, "PBEsol": -63.9}, "axial_b_MHz": {"HSE06": -1.87, "DD-PBE0": -1.89, "r²SCAN": -1.91, "PBEsol": -1.68}, "principal_values_in_HSE06_MHz": [-84.0, -80.2, -76.7], "quadrupole_coupling_eQVzz/h_MHz": {"HSE06": 26.4, "DD-PBE0": 26.7, "r²SCAN": 22.9, "PBEsol": 18.5}, "η_in_HSE06": 0.43}, {"nucleus": "⁶⁹Ga", "count": 1, "place_Å": "-0.05 -3.17 0.11", "from_the_nearest_atom_with_the_most_spin_Å": 2.05, "neighbours": "6 O at 1.94 to 2.05 Å", "spin_on_each_atom": {"HSE06": -0.006, "DD-PBE0": -0.005, "r²SCAN": -0.006, "PBEsol": -0.004}, "spin_in_its_sphere_in_HSE06": {"s": -0.003, "p": -0.006}, "isotropic_a_MHz": {"HSE06": -43.1, "DD-PBE0": -42.5, "r²SCAN": -44.4, "PBEsol": -42.4}, "axial_b_MHz": {"HSE06": -0.27, "DD-PBE0": -0.28, "r²SCAN": -0.56, "PBEsol": -0.3}, "principal_values_in_HSE06_MHz": [-43.7, -43.0, -42.7], "axis_of_b_in_HSE06": "-0.07 -0.57 0.82", "quadrupole_coupling_eQVzz/h_MHz": {"HSE06": 18.0, "DD-PBE0": 18.3, "r²SCAN": 15.5, "PBEsol": 12.1}, "η_in_HSE06": 0.85}, {"nucleus": "¹⁷O", "count": 1, "place_Å": "2.71 -3.06 -2.38", "from_the_nearest_atom_with_the_most_spin_Å": 2.8, "neighbours": "3 Ga at 1.84 to 1.97 Å", "spin_on_each_atom": {"HSE06": 0.055, "DD-PBE0": 0.051, "r²SCAN": 0.083, "PBEsol": 0.093}, "spin_in_its_sphere_in_HSE06": {"s": 0.002, "p": 0.05}, "isotropic_a_MHz": {"HSE06": -13.8, "DD-PBE0": -13.9, "r²SCAN": -18.6, "PBEsol": -11.2}, "core's_part_of_a_in_HSE06_MHz": 8.18, "axial_b_MHz": {"HSE06": -9.93, "DD-PBE0": -9.36, "r²SCAN": -14.2, "PBEsol": -14.7}, "principal_values_in_HSE06_MHz": [-33.7, -4.0, -3.78], "axis_of_b_in_HSE06": "0.90 -0.33 -0.30", "quadrupole_coupling_eQVzz/h_MHz": {"HSE06": 4.24, "DD-PBE0": 4.29, "r²SCAN": 3.66, "PBEsol": 3.59}, "η_in_HSE06": 0.48}, {"nucleus": "¹⁷O", "count": 1, "place_Å": "-2.07 -0.06 -0.43", "from_the_nearest_atom_with_the_most_spin_Å": 3.18, "neighbours": "2 Ga at 1.77 to 1.78 Å and 1 Na at 2.11 Å", "spin_on_each_atom": {"HSE06": 0.016, "DD-PBE0": 0.015, "r²SCAN": 0.047, "PBEsol": 0.102}, "spin_in_its_sphere_in_HSE06": {"s": 0.001, "p": 0.015}, "isotropic_a_MHz": {"HSE06": -3.41, "DD-PBE0": -3.37, "r²SCAN": -6.8, "PBEsol": -5.43}, "core's_part_of_a_in_HSE06_MHz": 2.33, "axial_b_MHz": {"HSE06": -3.04, "DD-PBE0": -2.81, "r²SCAN": -7.7, "PBEsol": -15.4}, "principal_values_in_HSE06_MHz": [-9.49, -0.4, -0.32], "axis_of_b_in_HSE06": "0.78 -0.37 -0.51", "quadrupole_coupling_eQVzz/h_MHz": {"HSE06": -5.21, "DD-PBE0": -5.22, "r²SCAN": -4.81, "PBEsol": -4.27}, "η_in_HSE06": 1.0}, {"nucleus": "⁶⁹Ga", "count": 1, "place_Å": "3.23 -3.09 -0.61", "from_the_nearest_atom_with_the_most_spin_Å": 3.16, "neighbours": "4 O at 1.83 to 1.85 Å", "spin_on_each_atom": {"HSE06": -0.002, "DD-PBE0": -0.002, "r²SCAN": -0.002, "PBEsol": -0.002}, "spin_in_its_sphere_in_HSE06": {"p": -0.001}, "isotropic_a_MHz": {"HSE06": -6.71, "DD-PBE0": -6.38, "r²SCAN": -10.8, "PBEsol": -11.9}, "axial_b_MHz": {"HSE06": 0.39, "DD-PBE0": 0.39, "r²SCAN": 0.42, "PBEsol": 0.39}, "principal_values_in_HSE06_MHz": [-7.34, -6.86, -5.93], "axis_of_b_in_HSE06": "0.94 -0.34 0.08", "quadrupole_coupling_eQVzz/h_MHz": {"HSE06": 12.6, "DD-PBE0": 12.6, "r²SCAN": 12.6, "PBEsol": 12.9}, "η_in_HSE06": 0.5}, {"nucleus": "⁶⁹Ga", "count": 1, "place_Å": "3.08 -4.60 -3.55", "from_the_nearest_atom_with_the_most_spin_Å": 4.45, "neighbours": "6 O at 1.94 to 2.07 Å", "spin_on_each_atom": {"HSE06": 0.001, "DD-PBE0": 0.001, "r²SCAN": 0.001, "PBEsol": 0.001}, "spin_in_its_sphere_in_HSE06": {"d": 0.001}, "isotropic_a_MHz": {"HSE06": -6.27, "DD-PBE0": -5.71, "r²SCAN": -10.0, "PBEsol": -7.69}, "axial_b_MHz": {"HSE06": 0.77, "DD-PBE0": 0.74, "r²SCAN": 0.92, "PBEsol": 0.93}, "principal_values_in_HSE06_MHz": [-7.16, -6.91, -4.73], "axis_of_b_in_HSE06": "-0.14 0.79 0.60", "quadrupole_coupling_eQVzz/h_MHz": {"HSE06": 12.2, "DD-PBE0": 12.3, "r²SCAN": 11.9, "PBEsol": 11.7}, "η_in_HSE06": 0.3}], "agreement_between_methods": {"about": "Each is against HSE06. The overlap is 1 − Σ|s − s′|/Σ(|s| + |s′|) over all atoms, and is 1 where their spins are the same. The counts and the mean are over the shells above that have a principal value of 5 MHz or more in HSE06, and the mean is of the changes' sizes, in the principal value whose axis lies nearest to that of HSE06's largest. DD-PBE0 has nearly HSE06's share of exact exchange in this host, so their agreement is little test.", "DD-PBE0": {"overlap_of_the_atoms'_spins": 0.99, "shells_with_the_same_sign_of_a": "8 of 8", "same_strongest_shell": true, "mean_change_in_the_largest_principal_value_percent": 4}, "r²SCAN": {"overlap_of_the_atoms'_spins": 0.89, "shells_with_the_same_sign_of_a": "8 of 8", "same_strongest_shell": true, "mean_change_in_the_largest_principal_value_percent": 40}, "PBEsol": {"overlap_of_the_atoms'_spins": 0.68, "shells_with_the_same_sign_of_a": "8 of 8", "same_strongest_shell": true, "mean_change_in_the_largest_principal_value_percent": 60}}, "host_crystal": {"space_group": "C2/m", "primitive_cell_Å": ["0.0000 3.0398 0.0000", "-1.3888 0.0000 5.6410", "6.1283 -1.5199 0.0022"], "supercell_matrix": [[-2, -2, -1], [-4, 1, 0], [1, -1, -2]], "nearest_image_Å": 12.6}, "run_times": ["a rough start in PBEsol or PBEsol+U, an HSE06 relaxation, and the couplings in HSE06 and then in the three other methods, in VASP (170 atoms): 8,280 s on 32 vCPUs (AMD EPYC)."]}